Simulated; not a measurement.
{"formula": "ZrTe2", "space_group": "C2/m", "property": "Bader charges", "method": {"name": "r²SCAN+rVV10, with Bader's analysis of the density", "program": "our DFT code", "known_error": "In our tests on over 100 crystals, our DFT code's and VASP's mean charges of an element differed by 0.01 e in the median, and by about 0.3 e at most, in perchlorates, where our DFT code's match a calculation with all the electrons."}, "notes": ["A Bader charge is not an oxidation state: in a salt it's usually smaller, and in an alloy it also counts how the atoms share the space.", "Our own script averages the atoms' charges, and gives any maximum of the density on a bond between two like atoms of a non-metal or metalloid to those atoms.", "Electrons between the atoms, as in an electride, count as an atom's unless the density has a maximum there.", "The values leave out spin–orbit coupling."], "caution": "The crystal's structure or ground state is in some doubt; see the notes after the results.", "values": {"mean_charges_e": {"Zr": 1.76, "Te": -0.88}, "mean_basin_volumes_Å3": {"Zr": 15.2, "Te": 39.0}}, "structure": {"cell": {"a": 21.436, "b": 3.998, "c": 6.527, "beta": 90.92}, "sites": [["Zr", "2a", 0, 0, 0], ["Zr", "4i", 0.3291, 0, 0.4885], ["Te", "4i", 0.1145, 0, 0.7623], ["Te", "4i", 0.218, 0, 0.2342], ["Te", "4i", 0.4465, 0, 0.7371]], "relaxed_in": "r²SCAN+rVV10", "starting_structure": "a calculated one from the Open Quantum Materials Database"}, "ground_state": {"method": "r²SCAN+rVV10", "program": "our DFT code", "energy_above_hull_meV_per_atom": 80, "magnetic_order": "none"}, "notes_on_the_results": {"notes": ["The remaining notes are on the crystal's structure and ground state.", "The crystal lies 80 meV per atom above another structure of this formula, one from the Materials Project in space group P-3m1.", "The ground state's bands, in r²SCAN+rVV10, touch or overlap only slightly, and that functional can close a real gap.", "Spin–orbit coupling takes the ground state's density of states at the Fermi level from 0.08 to 0.15 per eV per atom."]}, "run_times": {"this_property": ["Our DFT code, r²SCAN+rVV10 single point with Bader charges (9 atoms, 360 k-points): 29 s on 16 vCPUs (Intel Xeon)."]}}